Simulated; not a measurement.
{"formula": "LiVS2", "space_group": "P-3m1", "property": "surface energy and work function", "of": {"face": "(0 1 -1 1)", "terminations": ["S, with Li at 0.17 Å and V at 1.51 Å beneath it as cut", "S, with V at 1.52 Å beneath it as cut"]}, "method": {"name": "r²SCAN on a slab", "program": "dft", "known_error": "In our r²SCAN tests on four faces of Fe and Ni, work functions were 0.25 to 1.0 eV too low, and Fe's mean surface energy matched measurement; other magnets' are untested."}, "notes": ["The slab was started in the crystal's magnetic order, and no other was tried at the face.", "The surface stress is rough: in our test on one face of a metal, it went from 0.8 to 1.9 N/m with the mesh and the thickness.", "The moments are sizes, for each element's outermost atoms, however deep those lie. Each is within a sphere whose radius is about 0.4 of its atom's shortest bond, so a change in that bond at the face changes the value by that alone.", "The cut isn't flat, but goes round some atoms.", "The cut breaks 21.3 Li–S (2.58 to 2.59 Å) and 8.5 V–S (2.43 Å) bonds per nm², for the two new faces together.", "The slab's two sides differ, so its energy and stress are their means, and any pair of numbers is in the order of the terminations.", "The slab is bare and stoichiometric. A learned potential (PET-OMat) chose its cut and starting positions, from which r²SCAN relaxed it, with its middle held. A reconstruction may have been missed, and no other thickness was tried.", "The remaining notes are on the crystal's structure and ground state.", "r²SCAN can give a metal moments that are too large, or that the real one lacks, and can choose the wrong order."], "caution": "Some of these results are doubtful; see the notes after them.", "values": {"mean_surface_energy_J_per_m2": 0.9, "work_function_eV": [3.98, 5.97], "mean_tensile_surface_stress_averaged_over_directions_N_per_m": 0.5, "outer_atoms_move_out_from_slab_middle_A": [{"S": -0.05}, {"S": -0.14}], "moment_within_spheres_of_topmost_atoms_μB": [{"V": 1.62}, {"V": 0.9}], "their_moment_within_spheres_in_the_crystal_μB": [{"V": 1.62}, {"V": 1.62}]}, "structure": {"cell": {"a": 3.454, "c": 6.105}, "sites": [["Li", "1a", 0, 0, 0], ["V", "1b", 0, 0, 0.5], ["S", "2d", "1/3", "2/3", 0.2693]], "relaxed_in": "r²SCAN", "starting_structure": "a measured one from the Crystallography Open Database", "slab": {"atoms": 32, "thickness_A": 10.7, "surface_cell": {"a": 6.94, "b": 7.0, "gamma": 104.3}}}, "ground_state": {"method": "r²SCAN", "program": "dft", "energy_above_hull_meV_per_atom": 0, "magnetic_order": "antiferromagnetic", "kind_of_order_is_decided_in_this_method": false}, "notes_on_the_results": {"notes": ["Relaxed in a learned potential, the crystal itself gains a little by distorting, which may have lowered this surface energy by up to 0.06 J/m².", "The remaining notes are on the crystal's structure and ground state.", "The magnetic order is undecided, since the states that were compared may fill their orbitals differently.", "In its magnetic order, a distortion strains the crystal by up to 1.0%, which is averaged out in the structure that is given.", "The ground state's bands, in r²SCAN, touch or overlap only slightly, and that functional can close a real gap."]}, "run_times": {"this_property": ["The learned potential PET-OMat, first guess at the structure, which DFT may not use (8 atoms): 11 s on 4 vCPUs (AMD EPYC).", "The learned potential PET-OMat, screening and relaxations of candidate slabs, 4 runs (at most 96 atoms): from 45 s (1 face) to 2.8 min (12 faces) on 16 vCPUs (AMD EPYC), summing to 5.8 min.", "r²SCAN relaxation in a fixed cell, 4 runs (spin-polarised, cell with vacuum): from 74 s (16 atoms, 66 k-points, 6 steps) to 4.2 min (32 atoms, 36 k-points, 6 steps) on 16 vCPUs (Intel Xeon), summing to 12 min.", "r²SCAN single point, 7 runs (spin-polarised): from 27 s (8 atoms, 1,584 k-points) to 3.4 min (32 atoms, 64 k-points, cell with vacuum) on 16 vCPUs (Intel Xeon), summing to 11 min.", "r²SCAN single point with band energies (32 atoms, 64 k-points, bands at 20 k-points, spin-polarised, cell with vacuum): 4.2 min on 16 vCPUs (Intel Xeon).", "Together these used 8.9 vCPU-hours.", "These runs were for 4 cuts of its faces together."]}}